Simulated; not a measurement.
{"formula": "Sr2GaSbS5", "space_group": "Cmc2_1", "property": "lattice thermal conductivity", "of": {"temperature_K": 300}, "method": {"name": "harmonic phonons by finite displacements in r²SCAN", "program": "Our DFT code for the forces and phonopy 4.13 for the interpolation, with our own scripts for the force constants and sums", "known_error": "In our tests of r²SCAN, 11 of 136 crystals with a measured structure had an imaginary mode, and in 7 crystals whose lowest mode was at 20i to 73i cm⁻¹, VASP's lay within 9 cm⁻¹ of it."}, "notes": ["Wavevectors q are in the reciprocal axes of the conventional cell. After ≡ comes the shortest equivalent one.", "The values leave out spin–orbit coupling.", "The remaining notes are on the crystal's structure and ground state.", "The gap in r²SCAN is typically 20 to 30% too narrow, by our tests."], "caution": "Some of these results are doubtful; see the notes after them.", "structure": {"cell": {"a": 3.949, "b": 17.59, "c": 12.548}, "sites": [["Sr", "4a", 0, 0.1132, 0], ["Sr", "4a", 0, 0.1268, 0.3528], ["Ga", "4a", 0, 0.452, 0.2653], ["Sb", "4a", 0, 0.202, 0.6461], ["S", "4a", 0, 0.0153, 0.6749], ["S", "4a", 0, 0.2858, 0.0006], ["S", "4a", 0, 0.3249, 0.3078], ["S", "4a", 0, 0.3405, 0.6745], ["S", "4a", 0, 0.4917, 0.9253]], "relaxed_in": "r²SCAN", "starting_structure": "a calculated one from the Alexandria database"}, "values": {"conductivity_W_per_m_K": null}, "ground_state": {"method": "r²SCAN", "program": "our DFT code", "energy_above_hull_meV_per_atom": 31, "magnetic_order": "none"}, "notes_on_the_results": {"notes": ["No conductivity was calculated, since the Boltzmann equation needs every phonon to be real.", "There are imaginary modes at 6 of the 6 wavevectors that were calculated. The lowest calculated mode is 44i cm⁻¹ at the zone-boundary point q = (1, 0, 0) ≡ (0, 1, 0). It has 63% of its kinetic energy on Sb and 35% on S, and moves the atoms mostly along a. S moves furthest. So the crystal would distort at 0 K, unless zero-point motion prevents it. Heat can make such a structure stable, which harmonic phonons can't show."]}, "run_times": {"this_property": ["Our DFT code, r²SCAN single point (18 atoms, 80 k-points): 58 s on 4 vCPUs (AMD EPYC).", "Our DFT code, r²SCAN single point, 144 runs: from 11 s (18 atoms, 80 k-points) to 50 s (36 atoms, 40 k-points) on 16 vCPUs (AMD EPYC), summing to 78 min.", "Our DFT code, r²SCAN DFPT permittivity and Born charges with their ground state (18 atoms, 40 k-points, further k-points of its own for the field's response): 58 s on 16 vCPUs (AMD EPYC).", "phonopy, phonon spectrum and thermal properties from given force constants (18 atoms): 3 s on 4 vCPUs (AMD EPYC).", "phonopy, phonon density of states from given force constants (18 atoms): 2 s on 4 vCPUs (AMD EPYC).", "Together these used 21 vCPU-hours."]}}